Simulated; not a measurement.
{"material": "amorphous SiO₂/largely crystalline HfO₂ with an oxide layer of 75% Ba and 25% Pb", "family": "dipole layers between amorphous silica and largely crystalline hafnia", "design": {"dopant": "Pb", "codopant": "Ba", "share": 75}, "added_cations_1e14_per_cm2": {"Ba": 5.44, "Pb": 1.81}, "method": "Learned potentials made this structure. NEP89 quenched the two films, and PET-MAD relaxed them, and then, with every mass set to 25 u, melted the middle of the stack at 5000 K, held it at 3200 K for 4.5 ps, cooled it to 1400 K in 9 ps and then to 100 K, and relaxed it. r²SCAN at 500 eV (PAW, Γ point, dipole correction) then relaxed it for up to 12 steps, towards 0.12 eV/Å. Atoms tagged 0 stayed where the potentials put them, and those tagged 2 moved as one body. The undoped stacks' and crystalline oxides' values were calculated beforehand in the DFT code, with the same PAW files. A threshold shift is the vacuum step of a blank, which is the same stack with a layer of HfO₂, less this stack's.", "check_against_measurements": "This method missed its check: for six elements, differences between mean shifts were 0.32 V off, where 0.25 was allowed and predicting no change gives 0.44. That supports a large change's direction, and not its size. The other quantities are unchecked. No measured shift was compared for Ba. No measured shift was compared for Pb.", "limits": "There is no silicon channel, gate metal or fixed charge, and the layer was put at the interface by hand. The potentials have no explicit long-range electrostatics. PET-MAD's energies favour large dipoles more than r²SCAN's do, so it probably exaggerates differences between layers. The slab's free faces can set its gap. The melt's height is fixed by an assumed volume for each oxide, which the added thickness mostly repeats.", "note": "This is one small glass. Its step scatters from glass to glass by 0.6 to 1.2 V, depending on the layer, so only the mean of many is a prediction. A state's shares are as the DFT code divides it among the atoms, and another division would give other shares.", "zero_of_the_shifts": "The blank only adds HfO₂ to HfO₂, which should shift nothing, yet its vacuum step lies 0.26 ± 0.05 V from that of the stack with no layer, for an unknown cause. So the zero of these shifts is unsure by about that much, and those from the blank were mostly more negative than the measured ones.", "threshold_shift_of_all_cells_V": {"mean": -1.368, "standard_error": 0.085, "cells": 128, "mean_from_the_stack_with_no_layer": -1.103}, "r2SCAN": {"vacuum_step_hafnia_less_silica_eV": -0.131, "slab_gap_eV": 3.137, "highest_filled_state_shares": {"O": 0.95, "Si": 0.0, "Hf": 0.05, "Ba": 0.0, "Pb": 0.0}, "lowest_empty_state_shares": {"O": 0.41, "Si": 0.05, "Hf": 0.0, "Ba": 0.0, "Pb": 0.54}, "threshold_shift_V": -1.699, "largest_force_left_eV_per_angstrom": 0.071, "dopants": {"Ba": {"effective_coordination_number": 4.83, "oxygen_bond_angstrom": 2.658, "share_of_its_oxygens_on_Si": 0.73, "share_of_its_oxygens_on_Hf": 0.46}, "Pb": {"effective_coordination_number": 2.58, "oxygen_bond_angstrom": 2.303, "share_of_its_oxygens_on_Si": 0.6, "share_of_its_oxygens_on_Hf": 0.4}}, "Si_O_Si_bridges": 40, "oxygens_on_one_Si": 16, "O_O_bonds": 0}, "structure_from_the_learned_potentials": {"cell_angstrom": [10.5, 10.5, 30.0], "elements": "O O Si O O Si O O O O Si Si O Si O O Si Si Si O Si O O O Si Si O O O O Si Si O O O O Si O O O O O Si O Si Si O Si O O O O Si O O O O O O O O Si O Si Si Si O O Si O O O O O Hf O O O O O O Hf Hf Hf Hf O Hf Hf O O O O O O O Hf O Hf O O O O O O Hf O Hf Hf O O Hf O Hf O O O O O Hf Hf Hf O O Hf O O O Hf O O O Hf Hf O O Hf O O O O Hf Hf O O O Ba Ba O Ba O Pb Ba O O O Pb O Ba O Ba", "tags": "1001110011011110011100101001010001101000000101000011000101100111111101012112212121111221111122222121122112221122212211111111222211122122121122221111111111111111", "positions_angstrom": [[10.028, 6.719, 17.903], [4.109, 6.675, 7.525], [1.584, 4.051, 8.048], [9.108, 7.288, 15.358], [6.211, 9.145, 12.099], [10.234, 7.583, 16.516], [2.352, 7.379, 5.772], [8.678, 5.124, 7.665], [3.367, 1.772, 10.345], [8.872, 3.65, 9.78], [1.629, 8.667, 6.492], [4.576, 4.67, 16.39], [0.647, 8.153, 10.497], [1.286, 9.281, 9.488], [3.381, 4.731, 18.834], [1.655, 8.47, 8.119], [7.398, 9.168, 8.581], [0.621, 7.222, 11.83], [6.508, 10.287, 11.016], [2.786, 3.721, 12.014], [3.836, 0.393, 6.35], [2.869, 3.189, 7.58], [10.128, 9.225, 16.749], [0.127, 3.354, 7.884], [2.481, 4.806, 10.856], [7.943, 5.652, 6.301], [7.91, 9.407, 5.481], [0.329, 0.034, 9.389], [6.96, 10.434, 7.661], [6.077, 6.462, 11.448], [5.672, 6.67, 7.945], [6.789, 10.482, 6.04], [5.194, 10.15, 5.8], [2.789, 9.734, 9.983], [2.053, 1.316, 12.665], [5.534, 3.272, 6.706], [8.255, 8.43, 14.418], [0.074, 8.82, 6.004], [6.182, 8.06, 8.641], [6.534, 6.389, 6.614], [7.602, 4.289, 5.429], [2.514, 9.981, 6.098], [3.943, 3.288, 6.351], [4.602, 7.611, 13.509], [9.007, 8.393, 6.207], [5.936, 7.64, 12.669], [3.984, 0.674, 7.956], [2.973, 6.073, 6.519], [8.116, 2.613, 7.332], [3.692, 1.853, 5.596], [9.109, 9.406, 13.535], [1.649, 4.184, 9.655], [9.042, 3.619, 8.18], [3.614, 4.779, 5.697], [7.008, 1.477, 5.396], [3.874, 5.475, 10.425], [8.846, 6.849, 5.654], [1.618, 5.934, 11.547], [7.23, 3.19, 13.256], [8.65, 8.45, 7.805], [5.913, 5.393, 8.913], [3.792, 0.416, 9.547], [6.98, 1.257, 11.533], [6.225, 2.623, 12.19], [3.218, 2.116, 11.946], [5.459, 5.242, 10.5], [7.227, 7.358, 13.659], [5.916, 3.794, 11.026], [7.038, 2.917, 6.166], [7.738, 9.708, 10.068], [1.665, 5.462, 7.27], [4.727, 2.059, 12.607], [0.492, 6.014, 24.598], [1.471, 6.187, 19.95], [2.54, 4.348, 20.561], [8.132, 7.755, 22.589], [5.412, 0.76, 22.784], [9.346, 6.043, 20.814], [8.177, 2.503, 24.543], [2.875, 0.612, 18.892], [0.487, 2.514, 24.603], [5.996, 8.804, 19.716], [1.407, 10.231, 17.8], [8.056, 9.89, 17.371], [2.84, 7.986, 20.402], [0.485, 9.517, 24.604], [6.885, 4.255, 24.171], [10.012, 7.666, 19.796], [9.561, 9.339, 20.989], [6.319, 4.152, 19.976], [4.425, 9.255, 20.903], [1.792, 9.551, 20.988], [8.133, 4.252, 22.585], [8.177, 9.5, 24.549], [5.412, 4.26, 22.78], [1.634, 7.765, 24.175], [0.162, 0.762, 22.787], [2.029, 0.991, 20.63], [2.882, 7.771, 22.588], [2.624, 10.258, 16.233], [8.482, 1.12, 18.28], [8.132, 0.752, 22.591], [5.412, 7.763, 22.783], [5.757, 5.27, 17.358], [5.239, 5.739, 19.293], [0.16, 7.764, 22.788], [4.297, 2.51, 23.07], [6.883, 7.755, 24.174], [7.374, 9.233, 15.551], [3.625, 2.535, 20.895], [1.632, 0.765, 24.178], [8.182, 5.999, 24.544], [9.548, 2.509, 23.072], [6.662, 6.955, 19.908], [5.736, 2.508, 24.598], [2.928, 9.516, 24.548], [9.068, 2.507, 20.858], [4.225, 3.107, 16.763], [8.226, 4.358, 20.38], [10.369, 2.624, 18.481], [1.704, 5.834, 17.809], [0.97, 4.082, 17.438], [1.378, 8.373, 18.774], [8.694, 0.531, 20.358], [2.883, 4.263, 22.585], [2.933, 6.015, 24.539], [2.93, 2.518, 24.546], [9.55, 6.009, 23.072], [0.25, 0.706, 19.451], [8.46, 8.706, 18.852], [3.978, 6.021, 20.98], [9.546, 9.512, 23.075], [6.881, 0.755, 24.175], [6.816, 0.056, 20.291], [5.739, 6.008, 24.594], [4.3, 6.012, 23.066], [1.209, 7.071, 16.108], [0.162, 4.26, 22.786], [4.281, 7.672, 18.837], [1.151, 2.981, 20.068], [1.637, 4.262, 24.173], [4.295, 9.512, 23.073], [5.735, 9.508, 24.601], [2.883, 0.769, 22.591], [5.251, 10.475, 10.063], [2.758, 5.962, 13.983], [9.842, 1.492, 10.98], [9.685, 6.514, 12.035], [0.968, 10.022, 14.126], [8.912, 3.962, 18.594], [8.581, 6.012, 10.271], [4.615, 8.468, 16.147], [0.574, 1.447, 16.951], [3.295, 5.72, 16.512], [1.281, 7.882, 13.106], [2.385, 2.284, 15.785], [6.1, 9.698, 17.87], [5.251, 1.891, 18.911], [5.053, 4.828, 14.866], [7.544, 4.895, 15.011]]}, "structure_after_r2SCAN": {"cell_angstrom": [10.5, 10.5, 30.0], "elements": "O O Si O O Si O O O O Si Si O Si O O Si Si Si O Si O O O Si Si O O O O Si Si O O O O Si O O O O O Si O Si Si O Si O O O O Si O O O O O O O O Si O Si Si Si O O Si O O O O O Hf O O O O O O Hf Hf Hf Hf O Hf Hf O O O O O O O Hf O Hf O O O O O O Hf O Hf Hf O O Hf O Hf O O O O O Hf Hf Hf O O Hf O O O Hf O O O Hf Hf O O Hf O O O O Hf Hf O O O Ba Ba O Ba O Pb Ba O O O Pb O Ba O Ba", "tags": "1001110011011110011100101001010001101000000101000011000101100111111101012112212121111221111122222121122112221122212211111111222211122122121122221111111111111111", "positions_angstrom": [[10.267, 6.77, 17.925], [4.109, 6.675, 7.525], [1.584, 4.051, 8.048], [9.349, 7.303, 15.348], [6.27, 9.091, 12.107], [10.465, 7.609, 16.527], [2.352, 7.379, 5.772], [8.678, 5.124, 7.665], [3.457, 1.78, 10.337], [8.88, 3.644, 9.779], [1.629, 8.667, 6.492], [4.769, 4.635, 16.402], [0.668, 8.128, 10.51], [1.26, 9.275, 9.494], [3.621, 4.769, 18.853], [1.655, 8.47, 8.119], [7.398, 9.168, 8.581], [0.693, 7.215, 11.863], [6.503, 10.236, 11.02], [2.795, 3.69, 12.007], [3.836, 0.393, 6.35], [2.869, 3.189, 7.58], [10.353, 9.252, 16.754], [0.127, 3.354, 7.884], [2.534, 4.805, 10.868], [7.943, 5.652, 6.301], [7.91, 9.407, 5.481], [0.27, -0.0, 9.394], [6.96, 10.434, 7.661], [6.22, 6.412, 11.472], [5.672, 6.67, 7.945], [6.789, 10.482, 6.04], [5.194, 10.15, 5.8], [2.75, 9.768, 9.98], [2.112, 1.265, 12.627], [5.534, 3.272, 6.706], [8.455, 8.426, 14.425], [0.074, 8.82, 6.004], [6.182, 8.06, 8.641], [6.534, 6.389, 6.614], [7.602, 4.289, 5.429], [2.514, 9.981, 6.098], [3.943, 3.288, 6.351], [4.77, 7.51, 13.578], [9.007, 8.393, 6.207], [6.082, 7.586, 12.714], [3.984, 0.674, 7.956], [2.973, 6.073, 6.519], [8.116, 2.613, 7.332], [3.692, 1.853, 5.596], [9.269, 9.398, 13.489], [1.7, 4.224, 9.643], [9.042, 3.619, 8.18], [3.614, 4.779, 5.697], [7.008, 1.477, 5.396], [3.95, 5.465, 10.503], [8.846, 6.849, 5.654], [1.686, 5.934, 11.562], [7.335, 3.126, 13.222], [8.65, 8.45, 7.805], [5.913, 5.393, 8.913], [3.804, 0.402, 9.548], [6.96, 1.212, 11.52], [6.268, 2.602, 12.193], [3.264, 2.102, 11.941], [5.533, 5.222, 10.519], [7.409, 7.354, 13.667], [5.978, 3.765, 11.024], [7.038, 2.917, 6.166], [7.745, 9.695, 10.065], [1.665, 5.462, 7.27], [4.763, 2.076, 12.629], [0.779, 6.042, 24.625], [1.735, 6.232, 19.988], [2.811, 4.374, 20.598], [8.419, 7.783, 22.616], [5.699, 0.788, 22.811], [9.618, 6.07, 20.844], [8.464, 2.531, 24.57], [3.126, 0.612, 18.933], [0.774, 2.542, 24.63], [6.278, 8.795, 19.731], [1.631, 10.279, 17.855], [8.286, 9.906, 17.398], [3.117, 8.02, 20.435], [0.772, 9.544, 24.631], [7.171, 4.282, 24.198], [10.273, 7.691, 19.835], [9.833, 9.355, 21.008], [6.546, 4.154, 19.986], [4.718, 9.262, 20.925], [2.075, 9.575, 21.028], [8.419, 4.28, 22.612], [8.464, 9.528, 24.576], [5.698, 4.287, 22.808], [1.921, 7.793, 24.202], [0.449, 0.79, 22.814], [2.297, 1.021, 20.673], [3.169, 7.799, 22.615], [2.833, 10.322, 16.256], [8.726, 1.131, 18.306], [8.419, 0.779, 22.618], [5.698, 7.791, 22.81], [5.974, 5.269, 17.321], [5.492, 5.74, 19.292], [0.447, 7.792, 22.815], [4.583, 2.538, 23.097], [7.17, 7.783, 24.201], [7.6, 9.22, 15.572], [3.889, 2.562, 20.917], [1.919, 0.792, 24.205], [8.468, 6.027, 24.571], [9.834, 2.537, 23.099], [6.94, 6.929, 19.902], [6.022, 2.536, 24.625], [3.215, 9.544, 24.575], [9.318, 2.547, 20.845], [4.424, 3.084, 16.83], [8.45, 4.41, 20.412], [10.595, 2.684, 18.568], [1.95, 5.87, 17.853], [1.186, 4.136, 17.52], [1.629, 8.416, 18.797], [8.953, 0.548, 20.386], [3.17, 4.29, 22.612], [3.22, 6.042, 24.566], [3.217, 2.546, 24.574], [9.836, 6.036, 23.099], [0.512, 0.736, 19.499], [8.693, 8.733, 18.878], [4.263, 6.033, 20.997], [9.832, 9.539, 23.102], [7.168, 0.782, 24.202], [7.083, 0.049, 20.325], [6.026, 6.036, 24.622], [4.587, 6.039, 23.093], [1.446, 7.11, 16.121], [0.448, 4.287, 22.814], [4.551, 7.684, 18.85], [1.411, 3.018, 20.127], [1.924, 4.29, 24.2], [4.582, 9.54, 23.1], [6.021, 9.536, 24.628], [3.17, 0.796, 22.618], [5.237, 10.38, 10.07], [2.883, 5.909, 14.015], [9.765, 1.411, 11.051], [9.763, 6.49, 12.078], [1.141, 10.0, 14.175], [9.13, 4.011, 18.629], [8.685, 6.04, 10.289], [4.805, 8.479, 16.223], [0.812, 1.51, 17.022], [3.504, 5.699, 16.51], [1.397, 7.863, 13.119], [2.612, 2.268, 15.821], [6.34, 9.717, 17.896], [5.524, 1.879, 18.958], [5.206, 4.718, 14.858], [7.687, 4.885, 14.976]]}, "run_times": ["melt and quench of 2 cells with the learned potential PET-MAD, 64 runs (160 atoms): 2,989 to 5,808 s each on 4 vCPUs (AMD EPYC, Intel Xeon).", "r²SCAN relaxation, 128 runs (160 atoms): 133 to 1,210 s each on 16 vCPUs (AMD EPYC, Intel Xeon).", "HSE06 single point, 4 runs (160 atoms): 426 to 1,100 s each on 16 vCPUs (AMD EPYC, Intel Xeon)."]}